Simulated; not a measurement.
{"formula": "Ba2MgReO6", "space_group": "Fm-3m", "property": "Raman spectrum", "method": {"name": "harmonic modes at Γ, from force constants by displacements in r²SCAN", "program": "The DFT code, with our own scripts for the modes and their symmetries", "known_error": "In our tests on 8 metals, half of 23 measured Raman lines were met within 2.1%, but three were 13 to 15% off."}, "notes": ["Only a few kinds of bond are examined in naming a mode's motion, so it may also stretch others.", "The lines' areas aren't calculated.", "Scattering by magnons is left out.", "The k-points can move a metal's low modes far: in our tests a denser mesh raised one by half in one metal, and made a large imaginary one real in another.", "The values leave out spin–orbit coupling.", "The remaining notes are on the crystal's structure and ground state.", "Without a U, r²SCAN can turn an insulating oxide or halide with moments into a metal.", "The magnetic orders were compared without spin–orbit coupling, which is strong on Re, and can change which is lowest.", "r²SCAN can give a metal moments that are too large, or that the real one lacks, and can choose the wrong order."], "caution": "Some of these results are doubtful; see the notes after them.", "structure": {"cell": {"a": 8.084}, "sites": [["Ba", "8c", 0.25, 0.25, 0.25], ["Mg", "4a", 0, 0, 0], ["Re", "4b", 0.5, 0.5, 0.5], ["O", "24e", 0.2616, 0, 0]], "relaxed_in": "r²SCAN", "starting_structure": "a measured one from the Crystallography Open Database"}, "values": {"lines_allowed_by_symmetry": 4, "strongest_line_cm-1": null, "strongest_line_percent_of_area": null, "strongest_line_efficiency_1e-9_per_cm_per_sr": null, "total_efficiency_1e-9_per_cm_per_sr": null, "lines": [{"frequency_cm-1": 24, "symmetry": "T2g", "kinetic_energy_and_motion": "O 57%, Ba 43%"}, {"frequency_cm-1": 158, "symmetry": "T2g", "kinetic_energy_and_motion": "Ba 57%, O 43%"}, {"frequency_cm-1": 394, "symmetry": "Eg", "kinetic_energy_and_motion": "O 100%; stretches Re–O"}, {"frequency_cm-1": 788, "symmetry": "A1g", "kinetic_energy_and_motion": "O 100%; stretches Re–O"}], "optical_modes_by_where_symmetry_allows_them": {"Raman": "A1g + Eg + 2T2g", "infrared": "4T1u", "neither Raman nor infrared": "T1g + T2u"}}, "ground_state": {"method": "r²SCAN", "program": "dft", "energy_above_hull_meV_per_atom": 0, "magnetic_order": "ferromagnetic"}, "notes_on_the_results": {"notes": ["In frozen waves, with the same functional and other k-points, the mode nearest to the one at 24 cm⁻¹ lies at 121, so that frequency is doubtful.", "In r²SCAN the crystal has no gap, so any laser would be in resonance.", "The forces are far from proportional to the displacements, so these frequencies are rough.", "Its harmonic spectrum, by frozen waves, has a mode of 384i cm⁻¹ at X, so the crystal may distort at 0 K, and all of this is for the undistorted structure. r²SCAN can invent an imaginary mode in a magnetic metal: in our test it gave a stable ferromagnet (hcp Co) a large one, in two programs.", "The remaining notes are on the crystal's structure and ground state.", "The Re ions lie on a symmetry axis and, by a rough count from the net moment, may have their d level partly filled. Uniform strains that split it led to no clearly lower state, but no run started from a Jahn–Teller distortion that alternates from ion to ion. So r²SCAN could have missed a gap that needs such a distortion, or an order of the orbitals or charges."]}, "run_times": {"this_property": ["r²SCAN finite-difference Γ-point phonons with their ground state (10 atoms, 9×9×9 k-mesh, spin-polarised): 6.2 min on 16 vCPUs (AMD EPYC)."]}}